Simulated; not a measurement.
{"formula": "BaCeCl5", "space_group": "C2/c", "property": "electric field gradients and quadrupole couplings", "method": {"name": "r²SCAN+U (U = 1 eV on Ce)", "program": "dft", "known_error": "In our tests on 74 crystals, none a known magnet or with a U, 83 quadrupole couplings lay typically 10% from the measured ones, but small ones can be far off, and in four salts with nearly degenerate d orbitals Fe's Mössbauer splittings were mostly 1.6 to 3 times too large."}, "notes": ["The gradients are for atoms at rest. Vzz is the tensor's principal value of largest size. A coupling is the size of eQVzz/h, for the isotope's tabulated quadrupole moment Q (Stone, IAEA, INDC(NDS)-0833, 2021). A site's number counts its element's sites in the structure's order.", "Spin–orbit coupling is left out, which can move the gradients at and beside Ce. In our tests it moved some heavy elements' by next to nothing, and Bi's in Bi₂Se₃ by over half.", "The gradients are those of the magnetic state, whose order, uneven filling of the orbitals or slight distortion can give a site a gradient or an asymmetry that the structure's symmetry forbids. Where it makes a site's atoms differ, the largest is given. An NQR line leaves out the hyperfine field of that order, which would split it.", "The remaining notes are on the crystal's structure and ground state.", "In our tests on UO₂, CeO₂ and CeF₃, the gap in r²SCAN+U was about 1 to 3 eV too narrow (against the measured gaps in Chen and Kaltsoyannis, J. Phys. Chem. C 126, 11426, 2022; Lukens et al., Chemical Science, 2023; and Itoh et al., Journal of Luminescence, 2009).", "r²SCAN+U can choose the wrong magnetic order, or give one to a crystal that really has none."], "caution": "Some of these results are doubtful; see the notes after them.", "structure": {"cell": {"a": 5.579, "b": 19.679, "c": 6.993, "beta": 93.09}, "sites": [["Ba", "4e", 0, 0.1742, 0.25], ["Ce", "4e", 0, 0.4221, 0.25], ["Cl", "4e", 0, 0.8706, 0.25], ["Cl", "8f", 0.0068, 0.3087, 0.9942], ["Cl", "8f", 0.2462, 0.4649, 0.6025]], "relaxed_in": "r²SCAN+U (U = 1 eV on Ce)", "starting_structure": "a calculated one, made by putting other elements into a structure from the Materials Project or the Crystallography Open Database and relaxing it with the learned potential PET-OMat"}, "values": {"sites": {"Ba": {"Vzz_1e21_V_per_m2": 4.43, "asymmetry": 0.19, "isotope": "137Ba", "quadrupole_coupling_size_MHz": 25.3, "highest_NQR_line_MHz": 12.7}, "Ce": {"Vzz_1e21_V_per_m2": null}, "Cl1": {"Vzz_1e21_V_per_m2": 5.4, "asymmetry": 0.79, "Vzz_axis": "along a", "isotope": "35Cl", "quadrupole_coupling_size_MHz": 10.7, "highest_NQR_line_MHz": 5.86}, "Cl2": {"Vzz_1e21_V_per_m2": 1.98, "asymmetry": 0.97, "Vzz_axis": "at 18° to its shortest bond (to Ce)", "isotope": "35Cl", "quadrupole_coupling_size_MHz": 3.92, "highest_NQR_line_MHz": 2.24}, "Cl3": {"Vzz_1e21_V_per_m2": -5.31, "asymmetry": 0.47, "Vzz_axis": "at 79° to its shortest bond (to Ce)", "isotope": "35Cl", "quadrupole_coupling_size_MHz": 10.5, "highest_NQR_line_MHz": 5.43}}}, "ground_state": {"method": "r²SCAN+U", "program": "dft", "energy_above_hull_meV_per_atom": 3, "magnetic_order": "ferromagnetic", "kind_of_order_is_decided_in_this_method": false}, "notes_on_the_results": {"notes": ["In 10²¹ V/m², Vzz comes out as +6.14 (asymmetry 0.51) at Ce. That isn't given as a value, since the f shell may be partly filled, and this calculation can't be relied on for which of its orbitals are filled.", "By Löwdin's projections, Cl1's p orbital along the axis of Vzz holds 1.76 electrons, and the two across it 1.87 each on average; Cl2's p orbital along the axis of Vzz holds 1.80 electrons, and the two across it 1.84 each on average; Cl3's p orbital along the axis of Vzz holds 1.88 electrons, and the two across it 1.78 each on average. These counts move charge from anions to cations, so they compare only between sites with like neighbours, and to about 0.03 electron. In our tests an imbalance of under 0.2 electron followed the gradient poorly.", "Where the asymmetry is near 1, Vzz's sign and axis say little.", "The remaining notes are on the crystal's structure and ground state.", "The magnetic order is undecided, since the lowest states are too close to rank with confidence.", "The gap depends on the order: in r²SCAN+U and on the same k-points, another state, with opposed spins and no net moment, has a gap that is 0.06 eV wider.", "The electrons with a U may settle in several states, and this is the lowest that a search found in this cell."]}, "run_times": {"this_property": ["r²SCAN+U single point with electric field gradients (14 atoms, 108 k-points, spin-polarised): 47 s on 16 vCPUs (Intel Xeon).", "r²SCAN+U single point (14 atoms, 108 k-points, spin-polarised): 61 s on 16 vCPUs (Intel Xeon).", "Together these used 29 vCPU-minutes."]}}